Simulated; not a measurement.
{"series": "Ions by the loss of X from In(OH2)X3, in the gas", "what_changes": "the ligand X", "about": "These values are gathered from the members' own records, and the series may have further members that aren't given here. A pair of members is compared in the methods that have both. The methods disagree on it if two put it in opposite orders, each by more than any stated margin, and it's otherwise too close to tell if one is within that margin. Signs are counted likewise. A percentage is null where the mean size is within the margin. Agreement between methods doesn't show that they're right.", "quantities": [{"quantity": "the threshold at 0 K of dissociative attachment, with the electron on what is lost, in eV"}, {"quantity": "the threshold at 0 K of dissociative ionisation, in eV", "methods_and_checks": ["A threshold is the least energy that an electron has to bring for the parts at rest, with no barrier or resonance calculated, and a negative one means that the step gives out energy. Single points in PySCF, in a triple-zeta basis with diffuse functions (quadruple zeta for CCSD(T)), on ωB97X-D3(BJ) structures, with a shared spin–orbit shift and, unless the value is vertical, zero-point energy. A member may never have been made. Each ion has the lowest form that any start reached. Other isomers weren't searched for, and may lie lower. The check that follows covers only the members that are marked as within it. On 16 measured thresholds of dissociative ionisation (of halomethanes, three hydrides and three carbonyls), ωB97M-V is off by a mean of 0.25 eV (2.1%), which passes the limit of 3% that was set beforehand, as do its trends."], "members": [{"member": "e⁻ + InH3(OH2) → InH2(OH2)⁺ + H + 2 e⁻ (X = H)", "ωB97M-V": 8.89, "PBE0-D3(BJ)": 8.79, "r²SCAN-D4": 8.88, "B2GP-PLYP-D3(BJ)": 8.76, "CCSD(T)": 8.9}, {"member": "e⁻ + InMe3(OH2) → InMe2(OH2)⁺ + CH3 + 2 e⁻ (X = Me)", "ωB97M-V": 7.96, "PBE0-D3(BJ)": 7.83, "r²SCAN-D4": 7.74, "B2GP-PLYP-D3(BJ)": 7.84, "CCSD(T)": 7.98}, {"member": "e⁻ + InCl3(OH2) → InCl2(OH2)⁺ + Cl + 2 e⁻ (X = Cl)", "ωB97M-V": 11.1, "PBE0-D3(BJ)": 11.05, "r²SCAN-D4": 11.15, "B2GP-PLYP-D3(BJ)": 11.05, "CCSD(T)": 11.11}], "agreement": {"margin": 0.05, "all methods": {"on_each_member's_sign": {"agree": 3, "disagree": 0}, "on_each_pair's_order": {"agree": 3, "disagree": 0}}, "PBE0-D3(BJ) against ωB97M-V": {"on_each_member's_sign": {"agree": 3, "disagree": 0}, "on_each_pair's_order": {"agree": 3, "disagree": 0}, "mean_difference": -0.0933, "mean_absolute_difference_as_percent_of_the_mean_size": 1.0, "mean_absolute_difference_in_changes_between_members_as_percent_of_their_mean_size": 2.5}, "r²SCAN-D4 against ωB97M-V": {"on_each_member's_sign": {"agree": 3, "disagree": 0}, "on_each_pair's_order": {"agree": 3, "disagree": 0}, "mean_difference": -0.06, "mean_absolute_difference_as_percent_of_the_mean_size": 1.0, "mean_absolute_difference_in_changes_between_members_as_percent_of_their_mean_size": 8.6}, "B2GP-PLYP-D3(BJ) against ωB97M-V": {"on_each_member's_sign": {"agree": 3, "disagree": 0}, "on_each_pair's_order": {"agree": 3, "disagree": 0}, "mean_difference": -0.1, "mean_absolute_difference_as_percent_of_the_mean_size": 1.1, "mean_absolute_difference_in_changes_between_members_as_percent_of_their_mean_size": 2.5}, "CCSD(T) against ωB97M-V": {"on_each_member's_sign": {"agree": 3, "disagree": 0}, "on_each_pair's_order": {"agree": 3, "disagree": 0}, "mean_difference": 0.0133, "mean_absolute_difference_as_percent_of_the_mean_size": 0.1, "mean_absolute_difference_in_changes_between_members_as_percent_of_their_mean_size": 0.3}}}, {"quantity": "the threshold at 0 K of dissociative attachment, with the electron on what remains, in eV"}]}